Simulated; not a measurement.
{"formula": "Mn2IrSi", "space_group": "F-43m", "property": "Bader charges", "method": {"name": "r²SCAN, with Bader's analysis of the density", "program": "our DFT code", "known_error": "In our tests on over 100 crystals, our DFT code's and VASP's mean charges of an element differed by 0.01 e in the median, and by about 0.3 e at most, in perchlorates, where our DFT code's match a calculation with all the electrons."}, "notes": ["Sites are numbered by element in the order of the structure's list, and are given only where an element's atoms differ by 0.05 e or more.", "A Bader charge is not an oxidation state: in a salt it's usually smaller, and in an alloy it also counts how the atoms share the space.", "Our own script averages the atoms' charges, and gives any maximum of the density on a bond between two like atoms of a non-metal or metalloid to those atoms.", "Electrons between the atoms, as in an electride, count as an atom's unless the density has a maximum there.", "The values leave out spin–orbit coupling.", "The remaining notes are on the crystal's structure and ground state.", "r²SCAN can give a metal moments that are too large, or that the real one lacks, and can choose the wrong order.", "r²SCAN's large moments on Mn made several metals' volumes over 5% too large in our tests."], "caution": "The crystal's structure or ground state is in some doubt; see the notes after the results.", "values": {"mean_charges_e": {"Mn": 0.65, "Ir": -1.49, "Si": 0.19}, "charges_of_unlike_sites_e": {"Mn1": 0.59, "Mn2": 0.71}, "mean_basin_volumes_Å3": {"Mn": 10.4, "Ir": 19.7, "Si": 12.6}}, "structure": {"cell": {"a": 5.963}, "sites": [["Mn", "4a", 0, 0, 0], ["Mn", "4c", 0.25, 0.25, 0.25], ["Ir", "4b", 0.5, 0.5, 0.5], ["Si", "4d", 0.75, 0.75, 0.75]], "relaxed_in": "r²SCAN", "starting_structure": "a calculated one from the Open Quantum Materials Database"}, "ground_state": {"method": "r²SCAN", "program": "our DFT code", "energy_above_hull_meV_per_atom": 148, "magnetic_order": "antiferromagnetic", "kind_of_order_is_decided_in_this_method": false}, "notes_on_the_results": {"notes": ["The remaining notes are on the crystal's structure and ground state.", "The magnetic order is undecided, since the lowest states are too close to rank with confidence.", "In its magnetic order, a distortion strains the crystal by up to 0.3% and shifts atoms by up to 0.03 Å, which is averaged out in the structure that is given."]}, "run_times": {"this_property": ["Our DFT code, r²SCAN single point with Bader charges (8 atoms, 864 k-points, spin-polarised): 2.4 min on 4 vCPUs (Intel Xeon)."]}}